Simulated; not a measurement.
{"title": "Infrared bands before and after a step. SiH₂(g) → SiH₂*, at the two atoms of one dimer (bare Si and bare Si) on Si(001)-2×1", "sort": "addition to dangling bonds", "process": "epitaxy on Si from the vapour, or its doping, pretreatment or contamination", "equation": "SiH₂(g) → SiH₂*", "surface": "Si(001)-2×1: rows of dimers, eight to a cell. It is clean. The site is the two atoms of one dimer (Si and Si), which are bare. In the equation, * marks a group on the surface.", "molecules": ["silylene"], "series": [{"series": "addition to dangling bonds, as the reaction changes (crystal: Si; face: (001)-2×1; cover of the other sites: none; at the two atoms of one dimer (bare Si and bare Si))", "what_changes": "the reaction", "here": "SiH₂(g) → SiH₂*"}, {"series": "addition to dangling bonds, as the crystal changes (reaction: SiH₂(g) → SiH₂*; face: (001)-2×1; cover of the other sites: none; site: the two atoms of one dimer)", "what_changes": "the crystal", "here": "Si, at the two atoms of one dimer (bare Si and bare Si)"}, {"series": "addition to dangling bonds, as the face changes (reaction: SiH₂(g) → SiH₂*; crystal: Si; cover of the other sites: none)", "what_changes": "the face", "here": "(001)-2×1, at the two atoms of one dimer (bare Si and bare Si)"}, {"series": "addition to dangling bonds, as the cover of the other sites changes (reaction: SiH₂(g) → SiH₂*; crystal: Si; face: (001)-2×1; at the two atoms of one dimer (bare Si and bare Si))", "what_changes": "the cover of the other sites", "here": "none"}, {"series": "addition to dangling bonds, as the site changes (reaction: SiH₂(g) → SiH₂*; crystal: Si; face: (001)-2×1; cover of the other sites: none)", "what_changes": "the site", "here": "at the two atoms of one dimer (bare Si and bare Si)"}, {"series": "addition to dangling bonds, as the site's atoms change (reaction: SiH₂(g) → SiH₂*; crystal: Si; face: (001)-2×1; cover of the other sites: none; site: the two atoms of one dimer)", "what_changes": "the site's atoms", "here": "at the two atoms of one dimer (bare Si and bare Si)"}], "method": {"structures": "The slab has 7 atomic layers, and was built at the bulk's r²SCAN+rVV10 lattice constants. Its lowest two layers are held, as is the underside's ending of H. The top's reconstruction and cover were chosen, and weren't tested against others. A learned potential (or in a few steps a rule) proposed the step's product, and r²SCAN+rVV10 in our DFT code relaxed it and the surface before the step. Lower forms may exist. The periodic cell is 15.37 by 15.37 Å at 90°, with about 10 Å of vacuum along z. For this record each method relaxed all but the 64 held atoms again, in that same cell, by our quasi-Newton optimiser on VASP's forces, to 0.015 eV/Å unless a doubt says otherwise.", "dft": "Plane-wave PAW DFT in VASP 6.6.1, with a cutoff of 520 eV, the single k-point (0.25, 0.25), Gaussian smearing of 0.02 eV, a dipole correction, and no spin unless a note says so. A value is r²SCAN+rVV10's unless it names another method.", "vibrations": "Each method's force constants are from central differences of its forces, at ±0.03 Å, or ±0.015 Å for an H on C, N, O, F or another H. Only the atoms whose positions are listed move: the added and the reacting groups, some other groups whose bond to H the step stretches, shortens or turns, and some of the atoms that hold them. The others are held in place, and atoms that a translation of the slab relates share their constants.", "bands": "A band gathers nearby modes with one assignment, and gives their summed intensity and their mean wavenumber, weighted by the intensities of r²SCAN+rVV10's modes. Another method's modes, and those with every moving H replaced by D, are matched by overlap, and left out where that is poor. Modes under 300 cm⁻¹ aren't given, nor the slab's own, nor most that are dark because like groups move out of phase. A band's coupling is the kinetic energy that the held neighbours would have as free masses, as a share of its own. It's stated from 4%, where the band is less sure, and the band is left out from 8%, or from 30% for a ligand's own motion. Some that are given still lie among the slab's own phonons, and would mix with them.", "assignments": "Our code makes the assignments, by each bond's share of the potential energy and the bends' kinetic energies. Shares are rough for bends, and for bonds in a ring or a bridge, so a name with a share under half is unsure too. “On” lists a group's bonded neighbours, and a dash says nothing of a bond's order. Symmetric and antisymmetric compare a bridge's bonds to like atoms, and otherwise the like bonds of the atom that is named first. A force constant is the Cartesian one between the bond's two atoms, along the bond, and not a valence one.", "intensities": "An intensity is the usual double-harmonic one, per mole of cells, for only the named directions of the field. The normal one is from the slope of the whole cell's dipole, so it includes the slab's screening, and is that for a field in the vacuum. That slope is found from the forces in fields of ±0.1 V/Å. The in-plane one sums both directions, from PBEsol's Born charges by perturbation theory, with no dipole correction. These are rough on so few k-points, and what their sum misses zero by is taken off the slab's own heavy atoms. ", "anharmonicity": "“With anharmonicity” is an estimate for stretches of H, which takes each bond as a Morse oscillator whose exponent is from DFT's forces at ±0.06 Å, with one exponent for all of a carbon's H. It's rough for hydrogen-bonded groups."}, "known_errors": ["Against 31 measured bands of groups on semiconductors, r²SCAN+rVV10's wavenumbers (with anharmonicity for stretches of H, and otherwise harmonic) are a median 0.6% off, or 12 cm⁻¹, with 12 too high. 30 are within 6%, and the worst is 7% off. Of 23 differences of 20 cm⁻¹ or more between like bands, 23 have the right sign, and their median error is 30%. That passed our marks, which were a median of 2.5%, nine in ten within 6%, four signs in five, and differences to 50%.", "Intensities weren't checked on surfaces. In 21 measured bands of 8 small gases, r²SCAN+rVV10's are a median 18% off, and lie between 0.7 and 1.6 times the measured ones, which are themselves unsure by 10 to 20%.", "On 10 structures, letting one more shell of atoms move moved the bands above 1200 cm⁻¹ by a median of under 0.1% (at most 0.9%), and moved or split the lower ones by a median 0.7% (at most 7.4%). The former's intensities of over 10 km/mol changed by a median of under 1% (at most 87%).", "On 10 structures, a cutoff of 800 eV with finer grids (or on a metal a finer k-mesh and semicore shells) moved the bands above 1200 cm⁻¹ by a median 0.4% (at most 0.9%), and moved or split the lower ones by a median 0.2% (at most 2.1%). The former's intensities of over 10 km/mol changed by a median 3% (at most 25%).", "Wavenumbers are unscaled, and are for this one structure at rest, with its periodic images moving in phase. Overtones, Fermi resonances, line widths, temperature, other conformers and sites, and coupling to groups that are held are all left out."], "after_the_step": {"moving_atoms": "Si₃H₂", "modes_given": "7 of 15", "bands": [{"assignment": "antisymmetric Si–H stretch of SiH₂ on two Si", "at": "Si145", "modes": 1, "harmonic_per_cm": {"r²SCAN+rVV10": 2226, "rev-vdW-DF2": 2152, "PBEsol": 2151}, "with_anharmonicity_per_cm": 2147, "harmonic_with_D_per_cm": 1611, "normal_intensity_km_per_mol": {"r²SCAN+rVV10": 0.0, "rev-vdW-DF2": 0.0, "PBEsol": 0.0}, "in_plane_intensity_km_per_mol": {"PBEsol": 79}, "bond_Å": {"r²SCAN+rVV10": 1.483, "rev-vdW-DF2": 1.495, "PBEsol": 1.499}, "force_constant_eV_per_Å2": 17.0}, {"assignment": "symmetric Si–H stretch of SiH₂ on two Si", "at": "Si145", "modes": 1, "harmonic_per_cm": {"r²SCAN+rVV10": 2198, "rev-vdW-DF2": 2120, "PBEsol": 2120}, "with_anharmonicity_per_cm": 2119, "harmonic_with_D_per_cm": 1571, "normal_intensity_km_per_mol": {"r²SCAN+rVV10": 33, "rev-vdW-DF2": 34, "PBEsol": 29}, "in_plane_intensity_km_per_mol": {"PBEsol": 0.2}, "bond_Å": {"r²SCAN+rVV10": 1.483, "rev-vdW-DF2": 1.495, "PBEsol": 1.499}, "force_constant_eV_per_Å2": 17.0}, {"assignment": "scissor of SiH₂ on two Si", "at": "Si145", "modes": 1, "harmonic_per_cm": {"r²SCAN+rVV10": 880, "rev-vdW-DF2": 850, "PBEsol": 829}, "harmonic_with_D_per_cm": 645, "normal_intensity_km_per_mol": {"r²SCAN+rVV10": 62, "rev-vdW-DF2": 58, "PBEsol": 52}, "in_plane_intensity_km_per_mol": {"PBEsol": 1.6}}, {"assignment": "wag of SiH₂ on two Si", "at": "Si145", "modes": 1, "harmonic_per_cm": {"r²SCAN+rVV10": 570, "rev-vdW-DF2": 542, "PBEsol": 528}, "normal_intensity_km_per_mol": {"r²SCAN+rVV10": 0.0, "rev-vdW-DF2": 0.0, "PBEsol": 0.0}, "in_plane_intensity_km_per_mol": {"PBEsol": 16}}, {"assignment": "twist of SiH₂ on two Si", "at": "Si145", "mixed_with": "motion of the slab's own bonds (20%)", "modes": 1, "harmonic_per_cm": {"r²SCAN+rVV10": 555, "rev-vdW-DF2": 534, "PBEsol": 524}, "harmonic_with_D_per_cm": 437, "normal_intensity_km_per_mol": {"r²SCAN+rVV10": 0.0, "rev-vdW-DF2": 0.0, "PBEsol": 0.0}, "in_plane_intensity_km_per_mol": {"PBEsol": 2.4}}, {"assignment": "Si–Si stretch of SiH₂ on two Si", "at": "Si145", "share_percent": 74, "mixed_with": "motion of the slab's own bonds (25%)", "modes": 1, "harmonic_per_cm": {"r²SCAN+rVV10": 515, "rev-vdW-DF2": 494, "PBEsol": 502}, "harmonic_with_D_per_cm": 504, "normal_intensity_km_per_mol": {"r²SCAN+rVV10": 0.2, "rev-vdW-DF2": 0.1, "PBEsol": 0.1}, "in_plane_intensity_km_per_mol": {"PBEsol": 3.7}, "bond_Å": {"r²SCAN+rVV10": 2.321, "rev-vdW-DF2": 2.337, "PBEsol": 2.328}, "force_constant_eV_per_Å2": 8.8}, {"assignment": "Si–Si stretch of SiH₂ on two Si", "at": "Si145", "share_percent": 69, "mixed_with": "motion of the slab's own bonds (31%)", "coupling_percent": 8, "modes": 1, "harmonic_per_cm": {"r²SCAN+rVV10": 430, "rev-vdW-DF2": 412, "PBEsol": 412}, "normal_intensity_km_per_mol": {"r²SCAN+rVV10": 0.0, "rev-vdW-DF2": 0.0, "PBEsol": 0.0}, "in_plane_intensity_km_per_mol": {"PBEsol": 3.6}, "bond_Å": {"r²SCAN+rVV10": 2.322, "rev-vdW-DF2": 2.337, "PBEsol": 2.329}, "force_constant_eV_per_Å2": 8.8}], "strongest_left_out_for_their_coupling": ["rock of SiH₂ on two Si"], "agreement": "rev-vdW-DF2's wavenumbers lie a mean 3.9% below r²SCAN+rVV10's, and it agrees on the order of 6 of 6 pairs of bands 20 to 200 cm⁻¹ apart. PBEsol's wavenumbers lie a mean 4.6% below r²SCAN+rVV10's, and it agrees on the order of 6 of 6 pairs of bands 20 to 200 cm⁻¹ apart.", "positions_Å": "Si11 8.46 7.69 13.66; Si12 10.89 7.69 13.63; Si145 9.70 7.68 15.63; H146 9.66 6.43 16.43; H147 9.66 8.90 16.47"}, "difference_spectrum": {"about": "r²SCAN+rVV10's harmonic spectrum of the moving groups alone, after the step less before, for a field along the normal, with Gaussian lines 20 cm⁻¹ wide at half height. These are its largest peaks above 950 cm⁻¹ that come from the bands given, each as the km/mol of one line of the same height. A band that only shifts makes a loss beside a gain, though one of the two can be too low or too weak to be listed. Gases aren't included. Nor are any groups that were held, whose intensities can change by as much or more, as an adsorbate screens or turns them.", "peaks": [{"per_cm": 2198, "gain": 33, "mostly": "symmetric Si–H stretch of SiH₂ on two Si"}]}, "notes": ["No bands were calculated before the step, where the reacting site has only bare atoms."], "run_times": ["r²SCAN+rVV10 relaxation in VASP, after a rough warm-up in PBEsol (147 atoms): 889 s on 32 vCPUs (AMD EPYC).", "r²SCAN+rVV10 force constants and dipole derivatives by finite differences in VASP, after a rough warm-up in PBEsol, 2 runs (147 atoms): 3,945 to 9,213 s each on 32 vCPUs (AMD EPYC).", "r²SCAN+rVV10 forces in two fields along the normal in VASP, after a rough warm-up in PBEsol (147 atoms): 1,119 s on 32 vCPUs (AMD EPYC).", "rev-vdW-DF2 relaxation in VASP, after a rough warm-up in PBEsol (147 atoms): 1,191 s on 16 vCPUs (Intel Xeon).", "rev-vdW-DF2 force constants and dipole derivatives by finite differences in VASP, after a rough warm-up in PBEsol (147 atoms): 13,955 s on 16 vCPUs (AMD EPYC).", "rev-vdW-DF2 forces in two fields along the normal in VASP, after a rough warm-up in PBEsol (147 atoms): 2,063 s on 16 vCPUs (AMD EPYC).", "PBEsol relaxation in VASP, after a rough warm-up in PBEsol (147 atoms): 889 s on 16 vCPUs (AMD EPYC).", "PBEsol force constants and dipole derivatives by finite differences in VASP, after a rough warm-up in PBEsol (147 atoms): 6,439 s on 16 vCPUs (Intel Xeon).", "PBEsol Born charges by perturbation theory in VASP, after a rough warm-up in PBEsol (147 atoms): 2,909 s on 16 vCPUs (AMD EPYC).", "PBEsol forces in two fields along the normal in VASP, after a rough warm-up in PBEsol (147 atoms): 1,133 s on 16 vCPUs (AMD EPYC)."]}